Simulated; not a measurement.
{"formula": "In2Mo3O12", "space_group": "Pbcn", "property": "spin–orbit splittings at the band edges", "method": {"name": "r²SCAN with spin–orbit coupling", "program": "dft", "known_error": "In our tests on 11 semiconductors with no atom heavier than tellurium, r²SCAN's split-off energies were typically 5% under the measured ones (in Carrier and Wei, arXiv:cond-mat/0403409), while its gaps are usually too narrow, and its spin splittings have had only one test against measurement (Sakano et al., arXiv:1205.3005)."}, "notes": ["The bands, and so the gap, were made self-consistent with spin–orbit coupling, with no atom moved.", "The crystal has an inversion, which with time reversal keeps every level twofold, so no band's spins are split.", "Coordinates of k are in the reciprocal axes of the conventional cell.", "The remaining notes are on the crystal's structure and ground state.", "In a wide-gap oxide of Ti, V, Nb, Ta, Mo or W, the gap in r²SCAN is typically 0 to 15% below the measured edge of absorption, by our tests."], "values": {"r²SCAN_gap_without_the_coupling_eV": 4.44, "r²SCAN_gap_with_the_coupling_eV": 4.44, "valence_top_at": "Γ", "conduction_bottom_at": "near k = (0, 0.35, 0)", "valence_spin_splitting_meV": 0, "valence_spin_splitting_coefficient_α_eV_Å": 0, "conduction_spin_splitting_meV": 0, "conduction_spin_splitting_coefficient_α_eV_Å": 0}, "structure": {"cell": {"a": 13.339, "b": 9.675, "c": 9.765}, "sites": [["In", "8d", 0.1192, 0.2492, 0.0372], ["Mo", "4c", 0, 0.9754, 0.25], ["Mo", "8d", 0.1457, 0.4, 0.3786], ["O", "8d", 0.0281, 0.3273, 0.4159], ["O", "8d", 0.056, 0.1282, 0.8767], ["O", "8d", 0.0928, 0.0814, 0.1759], ["O", "8d", 0.1409, 0.4195, 0.9029], ["O", "8d", 0.1757, 0.3669, 0.2057], ["O", "8d", 0.2364, 0.3268, 0.4877]], "relaxed_in": "r²SCAN", "starting_structure": "a calculated one from the Materials Cloud three-dimensional crystals database, as copied in the data set Massive Atomic Diversity"}, "ground_state": {"method": "r²SCAN", "program": "dft", "energy_above_hull_meV_per_atom": 0, "magnetic_order": "none"}, "notes_on_the_results": {"notes": ["Without the coupling, neither edge is a threefold level that lies clear of the other bands, so no split-off energy is given."]}, "run_times": {"this_property": ["r²SCAN+SOC single point with band energies (68 atoms, 8 k-points, with a search for the band edges over many further k-points): 3.7 h on 16 vCPUs (AMD EPYC)."]}}